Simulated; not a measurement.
{"formula": "C12H12O3", "space_group": "P-1", "property": "spin–orbit splittings at the band edges", "method": {"name": "r²SCAN with spin–orbit coupling", "program": "dft", "known_error": "In our tests on 11 semiconductors with no atom heavier than tellurium, r²SCAN's split-off energies were typically 5% under the measured ones (in Carrier and Wei, arXiv:cond-mat/0403409), while its gaps are usually too narrow, and its spin splittings have had only one test against measurement (Sakano et al., arXiv:1205.3005)."}, "notes": ["The bands, and so the gap, were made self-consistent with spin–orbit coupling, with no atom moved.", "The crystal has an inversion, which with time reversal keeps every level twofold, so no band's spins are split.", "Coordinates of k are in the reciprocal axes of the conventional cell.", "The remaining notes are on the crystal's structure and ground state.", "In a crystal of molecules, the gap in r²SCAN+rVV10 was typically 35 to 45% narrower than by G₀W₀ in our tests."], "values": {"r²SCAN_gap_without_the_coupling_eV": 2.31, "r²SCAN_gap_with_the_coupling_eV": 2.31, "valence_top_at": "zone-boundary point k = (0.5, 0, −0.5)", "conduction_bottom_at": "Γ", "valence_spin_splitting_meV": 0, "valence_spin_splitting_coefficient_α_eV_Å": 0, "conduction_spin_splitting_meV": 0, "conduction_spin_splitting_coefficient_α_eV_Å": 0}, "structure": {"cell": {"a": 7.395, "b": 8.467, "c": 8.456, "alpha": 104.87, "beta": 110.91, "gamma": 93.04}, "sites": [["C", "2i", 0.0004, 0.2513, 0.0037], ["C", "2i", 0.0336, 0.9024, 0.6505], ["C", "2i", 0.0624, 0.8899, 0.1501], ["C", "2i", 0.0834, 0.0393, 0.7986], ["C", "2i", 0.1173, 0.5326, 0.3271], ["C", "2i", 0.1623, 0.1646, 0.4481], ["C", "2i", 0.1883, 0.3306, 0.0813], ["C", "2i", 0.2438, 0.4884, 0.2221], ["C", "2i", 0.2594, 0.9607, 0.251], ["C", "2i", 0.3093, 0.0971, 0.3989], ["C", "2i", 0.3352, 0.2722, 0.0012], ["C", "2i", 0.4627, 0.728, 0.8655], ["H", "2i", -0.0035, 0.5896, 0.2568], ["H", "2i", 0.1087, 0.7005, 0.9472], ["H", "2i", 0.0541, 0.4252, 0.3495], ["H", "2i", 0.1491, 0.8541, 0.6118], ["H", "2i", 0.2022, 0.2684, 0.5667], ["H", "2i", 0.2074, 0.6227, 0.4533], ["H", "2i", 0.3726, 0.906, 0.2129], ["H", "2i", 0.3787, 0.7929, 0.937], ["H", "2i", 0.3871, 0.6029, 0.7895], ["H", "2i", 0.4612, 0.1513, 0.4787], ["H", "2i", 0.4565, 0.374, 0.868], ["H", "2i", 0.4772, 0.7968, 0.7769], ["O", "2i", 0.2751, 0.0979, 0.8963], ["O", "2i", 0.3346, 0.3669, 0.8887], ["O", "2i", 0.3898, 0.5876, 0.254]], "relaxed_in": "r²SCAN+rVV10", "starting_structure": "a measured one from the Crystallography Open Database"}, "ground_state": {"method": "r²SCAN+rVV10", "program": "dft", "energy_above_hull_meV_per_atom": 193, "magnetic_order": "none"}, "notes_on_the_results": {"notes": ["Without the coupling, neither edge is a threefold level that lies clear of the other bands, so no split-off energy is given.", "The remaining notes are on the crystal's structure and ground state.", "Its volume ends 7% smaller than in the measured structure from which it began. The calculation leaves out thermal and zero-point expansion."]}, "run_times": {"this_property": ["r²SCAN single point, 2 runs (54 atoms): 5 s (3×3×3 k-mesh) and 13 s (96 k-points) on 16 vCPUs.", "r²SCAN single point with band energies, 3 runs (54 atoms, 3×3×3 k-mesh): from 7 s (bands at 29 k-points) to 16 s (bands at 92 k-points) on 16 vCPUs (Intel Xeon), summing to 32 s.", "r²SCAN+SOC single point with band energies (54 atoms, 3×3×3 k-mesh, with a search for the band edges over many further k-points): 16 s on 16 vCPUs (Intel Xeon).", "Together these used 18 vCPU-minutes."]}}